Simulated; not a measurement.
{"formula": "Ba2Ni7F18", "space_group": "P-1", "property": "band gap and magnetic moments under pressure", "method": {"name": "r²SCAN+U (U = 2.4 eV on Ni), from cells of slightly less and more volume with the shape and atoms relaxed, at 0 K", "program": "dft", "known_error": "In our tests of r²SCAN on nine mostly stiff crystals without moments, the gap's dE/d ln V was on average 1.0 eV from the measured one and its dE/dP 7 meV per GPa, though a soft crystal's error per GPa can be many times that, and those tests say nothing of a magnet's slopes."}, "notes": ["The remaining notes are on the crystal's structure and ground state.", "In our tests on five chlorides and bromides, the gap in r²SCAN with a U was up to 1.5 eV too narrow. We have tested no fluoride, whose gap may be several eV too narrow.", "r²SCAN+U can choose the wrong magnetic order, or give one to a crystal that really has none."], "caution": "Some of these results are doubtful; see the notes after them.", "structure": {"cell": {"a": 6.922, "b": 7.225, "c": 7.446, "alpha": 94.44, "beta": 93.24, "gamma": 115.76}, "sites": [["Ba", "2i", 0.3132, 0.6928, 0.1339], ["Ni", "1a", 0, 0, 0], ["Ni", "2i", 0.1818, 0.3848, 0.6962], ["Ni", "2i", 0.1903, 0.8769, 0.6823], ["Ni", "2i", 0.3948, 0.2786, 0.3825], ["F", "2i", 0.0807, 0.2833, 0.929], ["F", "2i", 0.0964, 0.1249, 0.2602], ["F", "2i", 0.0986, 0.6055, 0.7796], ["F", "2i", 0.1084, 0.7717, 0.4257], ["F", "2i", 0.283, 0.0077, 0.9436], ["F", "2i", 0.2953, 0.1754, 0.6212], ["F", "2i", 0.318, 0.5128, 0.4727], ["F", "2i", 0.4802, 0.5615, 0.8232], ["F", "2i", 0.4957, 0.9224, 0.6812]], "relaxed_in": "r²SCAN+U (U = 2.4 eV on Ni)", "starting_structure": "a measured one from the Crystallography Open Database"}, "values": {"gap_slope_with_pressure_meV_per_GPa": 1.4, "gap_slope_with_log_volume_eV": -0.12, "least_direct_gap_slope_with_log_volume_eV": 0.06, "log_moment_slope_with_log_volume": 0.01, "hydrostatic_bulk_modulus_GPa": 83.3}, "ground_state": {"method": "r²SCAN+U", "program": "dft", "energy_above_hull_meV_per_atom": 0, "band_gap_eV": 4.8, "magnetic_order": "ferrimagnetic"}, "notes_on_the_results": {"notes": ["With 2% less and more volume (steps of 0.02 in ln V), and the shape and atoms relaxed, in the same magnetic order, the pressure changes by +1.75 and −1.58 GPa, which is a bulk modulus of 83.3 GPa. Each 1% of volume changes a by 0.31%, b by 0.28% and c by 0.40%, and the angles too.", "The r²SCAN+U gap changes by +3 meV when squeezed and by −2 meV when stretched, so dE/d ln V is −0.12 eV and dE/dP is 1.4 meV per GPa.", "The least direct gap changes by −1 meV when squeezed and by +2 meV when stretched, so its dE/d ln V is 0.06 eV and its dE/dP is −0.8 meV per GPa.", "The integral of the spin density's size, which is 0.51 μB per atom, changes by −0.03% when squeezed and by +0.03% when stretched, so d ln m/d ln V is 0.01. The net moment doesn't change.", "A slope of under 1 eV in the volume is within the method's error, so even its sign is unsure."]}, "run_times": {"this_property": ["r²SCAN+U relaxation in a fixed cell, 9 runs (27 atoms, 120 k-points, spin-polarised): from 52 s (1 step) to 2.6 min (4 steps) on 16 vCPUs (AMD EPYC), summing to 16 min.", "r²SCAN+U single point with band energies, 3 runs (27 atoms, 120 k-points, spin-polarised): from 49 s (bands at 41 k-points) to 81 s (bands at 81 k-points) on 16 vCPUs (AMD EPYC), summing to 3.1 min.", "Together these used 5.1 vCPU-hours."]}}